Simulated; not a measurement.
{"formula": "TlMnFeCl6", "space_group": "P312", "property": "Bader charges", "method": {"name": "r²SCAN+U+rVV10 (U = 1.7 eV on Mn and 2.5 eV on Fe), with Bader's analysis of the density", "program": "our DFT code", "known_error": "In our tests on over 100 crystals, our DFT code's and VASP's mean charges of an element differed by 0.01 e in the median, and by about 0.3 e at most, in perchlorates, where our DFT code's match a calculation with all the electrons."}, "notes": ["A Bader charge is not an oxidation state: in a salt it's usually smaller, and in an alloy it also counts how the atoms share the space.", "Our own script averages the atoms' charges, and gives any maximum of the density on a bond between two like atoms of a non-metal or metalloid to those atoms.", "The values leave out spin–orbit coupling.", "The remaining notes are on the crystal's structure and ground state.", "In our tests on five chlorides and bromides, the gap in r²SCAN with a U was up to 1.5 eV too narrow.", "r²SCAN+U+rVV10 can choose the wrong magnetic order, or give one to a crystal that really has none."], "values": {"mean_charges_e": {"Tl": 0.8, "Mn": 1.46, "Fe": 1.69, "Cl": -0.66}, "mean_basin_volumes_Å3": {"Tl": 32.4, "Mn": 11.2, "Fe": 9.2, "Cl": 30.7}}, "structure": {"cell": {"a": 6.426, "c": 6.827}, "sites": [["Tl", "1a", 0, 0, 0], ["Mn", "1d", "1/3", "2/3", 0.5], ["Fe", "1f", "2/3", "1/3", 0.5], ["Cl", "6l", 0.3804, 0.0149, 0.2954]], "relaxed_in": "r²SCAN+U+rVV10 (U = 1.7 eV on Mn and 2.5 eV on Fe)", "starting_structure": "a calculated one from the Alexandria database"}, "ground_state": {"method": "r²SCAN+U+rVV10", "program": "our DFT code", "energy_above_hull_meV_per_atom": 24, "magnetic_order": "antiferromagnetic"}, "notes_on_the_results": {"notes": ["The basins leave out 3% of the cell, where the density is under 0.001 electrons per bohr³.", "The remaining notes are on the crystal's structure and ground state.", "The crystal's relaxation began in space group C2 with 9 atoms in the primitive cell, and ended within 0.03 Å of the higher symmetry of space group P312."]}, "run_times": {"this_property": ["Our DFT code, r²SCAN+U+rVV10 single point with Bader charges (18 atoms, 96 k-points, spin-polarised): 77 s on 16 vCPUs (Intel Xeon)."]}}